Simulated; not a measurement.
{"formula": "Ti3FeIr2Ga2Al", "space_group": "Amm2", "property": "orbital make-up of the electronic states", "method": {"name": "r²SCAN, with Löwdin's projections of the states", "program": "our DFT code", "known_error": "In our tests on 61 crystals, our DFT code and VASP agreed within 0.05 eV on a centre and 1 point on a share nine times in ten, but another choice of orbitals often changes a share by 10 to 60% of itself, and typically moves a centre by 0.1 eV, or by 0.3 for an early metal's d and 0.7 for a metal's p."}, "notes": ["Our DFT code projects the states on free atoms' orbitals, made orthogonal by Löwdin's method, and our own script averages over energy, so counts and shares are approximate.", "A shell's centre is the mean energy of the middle 80% of its filled states, over all its element's atoms, and its marks are the means around their 10% and 90% points. Its count includes its share of the bonds, so a formally empty shell has one too.", "Energies are from the Fermi level, and states are counted down to −12 eV, or −17 for Ti 3d, Ga 4s, Ga 4p and Al 3p. A shell may have gaps between its marks, so its centre is a mean and needn't be a level. Weight in a distant band can pull a mark far out, and the centre too.", "Densities of states are of both spins, and are converged to about 5%, except beside narrow peaks and in dips. Those at the Fermi level are averaged over about 0.1 eV, so beside a steep edge they take in its tail.", "The rest of the states lies in shells that aren't named, such as most elements' outer s, or in no orbital, as between the atoms. Most metals' empty p shells aren't projected on, so their neighbours' counts and shares take in part of that weight.", "These states are calculated without spin–orbit coupling, which would split Ir 5d.", "The remaining notes are on the crystal's structure and ground state.", "r²SCAN puts the magnetic metals Cr, Fe and Co too low in energy beside many of their compounds, so one that has been made can seem unstable, most of all where that element is among its competing phases.", "r²SCAN can give a metal moments that are too large, or that the real one lacks, and can choose the wrong order."], "caution": "The crystal's structure or ground state is in some doubt; see the notes after the results.", "values": {"filled_shells": {"Ti 3d": {"electrons_per_atom": 2.8, "centre_eV": -2.09, "lower_mark_eV": -5.0, "upper_mark_eV": -0.3}, "Fe 3d": {"electrons_per_atom": 6.8, "centre_eV": -2.18, "lower_mark_eV": -3.9, "upper_mark_eV": -0.6}, "Ir 5d": {"electrons_per_atom": 8.0, "centre_eV": -3.24, "lower_mark_eV": -4.8, "upper_mark_eV": -1.6}, "Ga 4s": {"electrons_per_atom": 1.2, "centre_eV": -7.03, "lower_mark_eV": -9.3, "upper_mark_eV": -2.6}, "Ga 4p": {"electrons_per_atom": 2.5, "centre_eV": -3.26, "lower_mark_eV": -6.9, "upper_mark_eV": -0.6}, "Al 3p": {"electrons_per_atom": 2.4, "centre_eV": -3.24, "lower_mark_eV": -6.6, "upper_mark_eV": -0.5}}, "states_at_the_fermi_level_per_eV_per_atom": 0.29, "mean_states_per_eV_per_atom_in_ranges_from_the_fermi_level": {"−1.5 to 0 eV": 0.73, "−0.3 to 0 eV": 0.64, "0 to 0.3 eV": 0.2, "0 to 1.5 eV": 0.61}, "shares_at_the_fermi_level_percent": {"Ti 3d": 46, "Ga 4p": 15, "Fe 3d": 14, "Ir 5d": 11, "Al 3p": 8, "Ga 4s": 1, "the rest": 7}, "states_at_the_fermi_level_per_eV_per_atom_of_its_element": {"Ti 3d": 0.4, "Fe 3d": 0.36, "Ir 5d": 0.14, "Ga 4s": 0.012, "Ga 4p": 0.19, "Al 3p": 0.21}}, "structure": {"cell": {"a": 5.915, "b": 12.479, "c": 7.172}, "sites": [["Ti", "4c", 0.2495, 0, 0.4441], ["Ti", "8f", 0.25, 0.189, 0.0025], ["Fe", "4c", 0.284, 0, 0.8154], ["Ir", "4d", 0, 0.1645, 0.3125], ["Ir", "4e", 0.5, 0.1647, 0.3127], ["Ga", "4d", 0, 0.1377, 0.6798], ["Ga", "4e", 0.5, 0.1456, 0.6709], ["Al", "2a", 0, 0, 0.0893], ["Al", "2b", 0.5, 0, 0.1058]], "relaxed_in": "r²SCAN", "starting_structure": "a calculated one from the Open Quantum Materials Database"}, "ground_state": {"method": "r²SCAN", "program": "our DFT code", "energy_above_hull_meV_per_atom": 47, "magnetic_order": "ferromagnetic", "kind_of_order_is_decided_in_this_method": false}, "notes_on_the_results": {"notes": ["Within 1.5 eV of the Fermi level the density of states, per eV and atom and averaged over about 0.1 eV, is highest (1.30) at the upper end of that range. Within 1.5 eV of the Fermi level it is lowest (0.19) at +0.15 eV.", "The remaining notes are on the crystal's structure and ground state.", "The crystal's relaxation began in space group Amm2 with 9 atoms in the primitive cell, and didn't keep that symmetry.", "The magnetic order is undecided, since an order that lay near or below parallel spins in rougher runs has no final run on this structure."]}, "run_times": {"this_property": ["Our DFT code, r²SCAN single point with density of states (36 atoms, 6×6×6 k-mesh, 11×11×11 k-mesh for the density of states, spin-polarised): 27 min on 16 vCPUs (AMD EPYC)."]}}